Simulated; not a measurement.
{"film": "amorphous Ga–Zn oxide (Ga:Zn = 1:5)", "defect": "one added F", "series": "Added F atoms in amorphous Ga–Zn oxide (Ga:Zn = 1:5), from site to site", "method": "Plane-wave PAW DFT in our DFT code, at the one k-point (¼, ¼, ¼) and at the film's own fixed lattice. r²SCAN found the structures, with the middle of a smooth cutoff at 330 eV in the searches and then at 540 eV. HSE06, DD-PBE0 and HISS are single points at those structures, at 510 eV. DD-PBE0 has 1/ε∞ = 0.288 of exact exchange, by the film's calculated ε∞, and HISS is a double range-separated hybrid. An even number of electrons was relaxed without spin, and then tested for a lower magnetic state in r²SCAN, but not in the hybrids. \"HSE06, relaxed\" is no single point, but has each structure converged again in HSE06. At each charge DFT relaxed starting structures about the site. Where a first round of those gave a form of the wanted sort, with an even number of electrons, a learned potential proposed more. The lowest form of that sort was taken, which needn't be the lowest in the cell. Where hops were searched, it then settled, step by step, into any lower minimum that it reaches with its charge kept, either over less than 0.2 eV or, if that minimum is no hop away, by a way no higher than its lowest hop. The film wasn't annealed about it. Only the ion F⁻ was searched, between the film's atoms or in the place of an O that it pushes out. The first starts lay within about 3.5 Å of the chosen O, and were followed wherever they relaxed to. A formation energy has the Fermi level at the same method's conduction edge, counts F from ½F₂ at rest, and has Kumagai and Oba's correction for a charge's images. The edges are from a 2×2×2 mesh through Γ. Electrons that spread over more than a quarter of the atoms are the band's, and give no value. Atoms' charges and spins, lengths and harmonic wavenumbers are r²SCAN's, the last with all but the defect's own atoms held. A free energy adds the ideal gases, those atoms' modes and an O₂'s spin states, less the chosen O's three modes for each O of the film that those atoms include or replace, and no other change in the film's vibrations or edges. To see whether the glass itself had relaxed, each of r²SCAN's forms was undone and relaxed, which can miss a gain. A form one hop away wasn't, and may include one. It's the end of a hop that was recorded, and others may end lower. In, Ga and Zn count as bonded to O, F or N within 2.65, 2.35 and 2.5 Å, and to Cl within 0.35 more. Two anions are bonded within 2.1 Å, or 2.3 with Cl. A metal's count of O leaves out an added O₂. Its bond to O is broken or made if it passes that length by 0.15 Å on both sides. Coordinates are in Å from the middle of the defect's anions, or from the O that has most of a lone hole, as are a form's distances to the chosen site and to other forms. The film's change leaves out any atom that is added or taken out, with its bonds.", "film's_making": "The film is modelled by 7 cubic, periodic and stoichiometric cells of 150 atoms, with no surface and no hydrogen of their own. A learned potential cooled each from a melt, at 30 K/ps from 1,900 to 700 K, at no pressure. Most compositions were cooled more slowly, but those like this one then tend to crystallise. 1 more of this film's cells was dropped for beginning to crystallise. r²SCAN relaxed the cells to zero pressure, though a cube keeps a shear stress of about 1 GPa, and aged them: it put a vacancy (neutral, and +2) or a proton at each O, or a hydride beside each metal atom, relaxed, undid that and relaxed again, and kept any form that was over 0.04 eV lower with no O–O or metal–metal bond. A wider search can still find lower ones. A sputtered or ALD film isn't made so, and its structure may differ.", "known_errors": "At 30 sites of ten such defects in three compositions, r²SCAN's search was repeated with up to twice the starts and other random shakes. Of their 55 forms, 51 kept their energy within 0.05 eV. The other four differed by 0.3 to 0.5 eV (20 to 35% of r²SCAN's mean gap), two each way, so a search can miss a lower form. In cells four times as large, relaxed again in r²SCAN at the lower cutoff and with no new search, 55 formation energies moved by 0.13 eV, and 39 levels by 0.12 (root mean squares; both about 9% of that gap). Those of charged added O, of two holes and of two trapped electrons moved by up to 0.5. At the same structures, 16 r²SCAN levels differed in VASP by 0.04 eV, and 47 formation energies by 0.08 (root mean squares; 3 and 6% of that gap).", "lab_check": "No energy or level of this defect in an amorphous film was compared with a measurement, so those and their trends with composition are unchecked. In crystals, the enthalpies of making ZnF₂ and GaF₃ from their metals' oxides and F₂, with O₂ given off, were compared with measured ones, at 298 K and with r²SCAN's harmonic modes. HSE06's were 2.5% off (0.05 eV for each F; a root mean square), within our bar of 0.2 eV, r²SCAN's and DD-PBE0's 3%, and HISS's 6%. HSE06's gap of amorphous InGaZnO₄ is 21% under measured ones, and DD-PBE0's and HISS's are 8 to 9% over.", "cell": {"atoms": "Ga12 Zn60 O78", "side_Å": 12.29, "film's_density_g/cm³": 5.27}, "site": "cell 7, site 131, an O that was chosen at random, apart from its cell's others", "cell's_gap_eV": {"r²SCAN": 1.29, "HSE06": 2.47, "DD-PBE0": 3.54, "HISS": 3.37, "HSE06, relaxed": 2.52}, "calculated_static_permittivity_in_the_correction": 11.1, "charges": [{"charge": "−1", "starting_structures": "54", "it_is": "a fluoride ion", "its_anions": [{"atom": "F", "its_metals_(and_how_many_O_each_has)": "Zn at 2.02 Å (3 O), Zn at 2.04 Å (3 O), Zn at 2.37 Å (4 O)", "Bader_charge_e": -0.8}], "from_the_chosen_site_Å": 5.39, "film's_change": {"furthest_move": "O by 0.86 Å", "move_over_0.5_Å": "1 O", "bonds_broken": "1 Zn–O", "bonds_made": "1 Zn–O"}, "atoms_within_3.5_Å_xyz": "F 0.00 0.00 0.00; Zn -1.87 0.01 -0.77; Zn 0.25 -1.51 1.35; Zn 1.48 1.85 0.05; O -2.23 0.65 1.12; Ga -0.87 1.25 2.21; O 0.71 -1.56 -2.22; O 0.18 -0.15 2.86; O 1.99 -1.91 0.86; O 2.75 0.63 -0.64; O 0.52 2.30 1.69; O -2.47 -1.80 -0.42; Zn 2.20 -2.20 -1.01; Zn -0.40 -0.41 -3.28; O -2.03 0.45 -2.63; O 0.77 2.97 -1.40; Zn -2.82 -1.44 1.44", "its_own_atoms'_wavenumbers_cm⁻¹": [352, 270, 212], "formation_energy_eV": {"r²SCAN": -3.34, "HSE06": -3.42, "DD-PBE0": -3.98, "HISS": -4.27, "HSE06, relaxed": -3.43}, "of_which_the_images'_correction_in_r²SCAN_eV": 0.13, "to_add_for_a_free_energy_eV": {"against": "1 bar of F₂", "100 °C": 0.32, "250 °C": 0.45}}], "notes": ["At charge −1, the film doesn't go back once the defect is undone, but in r²SCAN stays 0.25 eV over where it began."], "note_on_the_runs": "A run of rough relaxations has up to four, with the time of all and the steps of the longest.", "run_times": ["rough r²SCAN relaxations of a search, in our DFT code, 16 runs (150 to 151 atoms): 61 to 1,359 s each on 4 vCPUs (AMD EPYC, Intel Xeon).", "relaxations with a learned potential, and not DFT (151 atoms): 10 s on one shared H100.", "r²SCAN relaxation and single point, in our DFT code, 2 runs (150 to 151 atoms): 148 to 164 s each on 8 vCPUs (AMD EPYC).", "single points in HSE06, DD-PBE0, HISS, with the search for lower states, in our DFT code (151 atoms): 41 s on one H100.", "HSE06 relaxation and single point, in our DFT code (151 atoms): 22 s on one H100.", "r²SCAN force constants by finite differences, in our DFT code, 2 runs (150 to 151 atoms): 133 to 189 s each on 8 vCPUs (AMD EPYC).", "the molecule F₂ in each method, with its modes, in our DFT code (2 atoms): 238 s on 8 vCPUs (AMD EPYC 9755).", "rough r²SCAN relaxations of a search, in our DFT code (150 atoms): 8 s on one H200.", "r²SCAN relaxation and single point, in our DFT code (150 atoms): 10 s on one H200.", "single points in HSE06, DD-PBE0, HISS, with the search for lower states, in our DFT code (150 atoms): 32 s on one H200.", "HSE06 relaxation and single point, in our DFT code (150 atoms): 17 s on one H200.", "single points in r²SCAN, HSE06, DD-PBE0, HISS, with the search for lower states, in our DFT code (150 atoms): 103 s on one H200.", "single points in HSE06, with the search for lower states, in our DFT code (150 atoms): 28 s on one H200."]}